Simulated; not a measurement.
{"formula": "LiCdBO3", "space_group": "P-1", "property": "refractive index and optical absorption", "method": {"name": "r²SCAN by independent particles, moved to HSE06's gap, without excitons, local fields, phonons or spin–orbit coupling", "program": "dft", "known_error": "In our tests on 54 crystals with direct gaps over 1.2 eV, it missed the refractive index measured below the gap by 3% on average, while Abbe numbers were about a quarter too high, and absorption near the edge was often only half the measured."}, "notes": ["The remaining notes are on the crystal's structure and ground state.", "The gap in r²SCAN is typically 20 to 30% too narrow, by our tests."], "values": {"refractive_index_at_long_wavelengths": 1.73, "electronic_permittivity": 2.99, "refractive_index_at_589_nm": 1.75, "refractive_index_at_589_nm_by_polarisation": {"at 45° from c": 1.7, "at 23° from a": 1.78, "nearly perpendicular to the ac plane": 1.78}, "birefringence_at_long_wavelengths": 0.075, "birefringence_at_589_nm": 0.081, "abbe_number": 46, "onset_of_direct_absorption_at_1_per_μm_eV": 5.08, "onset_above_band_gap_eV": 0.82, "onset_of_direct_absorption_at_10_per_μm_eV": 5.86, "direct_absorption_at_589_nm_per_μm": 0, "efficiency_of_an_ideal_solar_cell_0.5_μm_thick_by_direct_absorption_percent": 0.0}, "structure": {"cell": {"a": 5.2, "b": 5.248, "c": 6.106, "alpha": 89.5, "beta": 67.56, "gamma": 60.96}, "sites": [["Li", "2i", 0.0657, 0.3651, 0.1654], ["Cd", "2i", 0.3437, 0.7411, 0.2656], ["B", "2i", 0.3016, 0.933, 0.7675], ["O", "2i", 0.1303, 0.8558, 0.6821], ["O", "2i", 0.2234, 0.224, 0.8038], ["O", "2i", 0.4589, 0.2839, 0.1762]], "relaxed_in": "r²SCAN", "starting_structure": "a measured one from the Crystallography Open Database"}, "ground_state": {"method": "r²SCAN", "program": "dft", "energy_above_hull_meV_per_atom": 0, "magnetic_order": "none"}, "notes_on_the_results": {"notes": ["Every transition is moved up by 1.12 eV, which makes the least direct gap 4.26 eV, as in HSE06. That is also its band gap.", "The transition across r²SCAN's least direct gap, at Γ, is forbidden or nearly so: its Kane energy 2|p|²/m is under 0.01 eV. The first transition at that point whose mean Kane energy is 1 eV or more lies 0.81 eV higher.", "Direct absorption that is under 1 per μm, but can still matter in a thick piece, begins at the least direct gap of 4.26 eV.", "Some polarisation reaches 1 per μm at 5.06 eV, and at 5.58 eV all of them do, a spread of 0.52 eV. The first polarisation lies at 14° from a and the last at 41° from c, 86° apart.", "Up to 11 eV, the mean ε₂, smoothed, has peaks of 2.0 at 8.0 eV and 3.0 at 10.4 eV.", "The onsets share the error of HSE06's gap. In our tests on crystals other than halides to which it gave 4 to 6 eV, HSE06 missed 14 measured band gaps by 0.4 eV on average, nearly always too narrow, and 28 edges of absorption by as much, either way."]}, "run_times": {"this_property": ["HSE06 single point with band energies (12 atoms, 48 k-points, bands at 4 k-points): 12 s on 16 vCPUs (AMD EPYC).", "r²SCAN single point with independent-particle optics, 2 runs (12 atoms, 144 k-points): 15 s (1 k-point for the optics, 18 empty bands) and 3.5 min (32 empty bands) on 4 vCPUs (AMD EPYC).", "Together these used 18 vCPU-minutes."]}}